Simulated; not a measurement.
{"formula": "Pb2(HF2)F3", "space_group": "Cmcm", "property": "refractive index and optical absorption", "method": {"name": "r²SCAN with spin–orbit coupling, by independent particles, with the shift that would give HSE06's gap without the coupling, and without excitons, local fields or phonons", "program": "dft", "known_error": "In our tests it missed 15 measured gaps of compounds of Tl, Pb or Bi by 0.4 eV on average, mostly too low, and eight refractive indices were 4% too high."}, "notes": ["Each transition is smeared by 0.1 eV, which limits how well an onset is placed.", "Local fields would lower the index and the absorption most for light polarised perpendicular to its layers. In our tests on four layered semiconductors, that index less the one within the layers was 0.2 to 0.6 too high, so a large birefringence may be half the real one, and a small one many times too small or of the wrong sign.", "In our tests on five halides of Tl or Pb, HSE06's gap with the coupling was 0.4 to 1.0 eV narrower than the measured one.", "The remaining notes are on the crystal's structure and ground state.", "Without spin–orbit coupling, the gap in r²SCAN+rVV10 of a halide of Tl or Pb is typically about 10% too narrow.", "With spin–orbit coupling a gap in r²SCAN+rVV10 is usually too narrow, so it needn't be nearer the real one than the gap without."], "values": {"refractive_index_at_long_wavelengths": 1.57, "electronic_permittivity": 2.48, "refractive_index_at_589_nm": 1.6, "refractive_index_at_589_nm_by_polarisation": {"along a": 1.61, "along b": 1.58, "along c": 1.61}, "birefringence_at_long_wavelengths": 0.023, "birefringence_at_589_nm": 0.03, "abbe_number": 28, "onset_of_direct_absorption_at_1_per_μm_eV": 5.1, "onset_above_band_gap_eV": 0.17, "onset_of_direct_absorption_at_10_per_μm_eV": 5.31, "direct_absorption_at_589_nm_per_μm": 0, "efficiency_of_an_ideal_solar_cell_0.5_μm_thick_by_direct_absorption_percent": 0.0}, "structure": {"cell": {"a": 4.581, "b": 15.199, "c": 9.929}, "sites": [["Pb", "8f", 0, 0.1462, 0.0282], ["H", "4c", 0, 0.9973, 0.25], ["F", "4c", 0, 0.1809, 0.25], ["F", "8f", 0, 0.0025, 0.6362], ["F", "8f", 0, 0.3041, 0.5262]], "relaxed_in": "r²SCAN+rVV10", "starting_structure": "a calculated one from the Alexandria database"}, "ground_state": {"method": "r²SCAN+rVV10", "program": "dft", "energy_above_hull_meV_per_atom": 134, "magnetic_order": "none"}, "notes_on_the_results": {"notes": ["Every transition is moved up by 0.78 eV, which without the coupling would make the least direct gap 5.47 eV, as in HSE06. The coupling narrows r²SCAN's least direct gap by 0.48 eV, to 4.21 eV, which the shift makes 4.99 eV. It narrows r²SCAN's band gap by 0.30 eV, and the same change turns the 5.22 eV in HSE06 into 4.92 eV.", "Some polarisation reaches 1 per μm at 5.04 eV, and at 5.16 eV all of them do, a spread of 0.12 eV. By axis, it is first reached at 5.09 eV along a, 5.04 eV along b and 5.16 eV along c.", "Up to 12 eV, the mean ε₂, smoothed by 0.1 eV, has peaks of 2.3 at 6.0 eV, 2.6 at 8.1 eV and 1.2 at 11.4 eV.", "Without the coupling, by the same functional and shift, absorption would reach 1 per μm at 5.86 eV, which is 0.64 eV above its band gap of 5.22 eV; the index at 589 nm would be 1.58; the Abbe number would be 33.6; a film's efficiency would be 0.0%."]}, "run_times": {"this_property": ["r²SCAN single point, 2 runs (16 atoms): 13 s (45 k-points) and 19 s (120 k-points) on 4 vCPUs (Intel Xeon).", "r²SCAN single point with band energies (16 atoms, 45 k-points, bands at 50 k-points): 6 s on 16 vCPUs (Intel Xeon).", "r²SCAN single point with band energies, 2 runs (16 atoms, 45 k-points): 13 s (bands at 7 k-points) and 18 s (bands at 23 k-points) on 4 vCPUs (Intel Xeon).", "HSE06 single point with band energies (16 atoms, 20 k-points, bands at 4 k-points): 20 s on 16 vCPUs (Intel Xeon).", "r²SCAN+SOC single point with band energies (16 atoms, 45 k-points, with a search for the band edges over many further k-points): 20 s on 16 vCPUs (Intel Xeon).", "r²SCAN+SOC single point with independent-particle optics (16 atoms, 81 k-points, 2,187-point k-mesh for the optics, 260 bands): 13 min on 16 vCPUs (Intel Xeon).", "r²SCAN single point with independent-particle optics (16 atoms, 81 k-points, 2,187-point k-mesh for the optics, 130 bands): 64 s on 16 vCPUs (Intel Xeon).", "r²SCAN single point with independent-particle optics (16 atoms, 48 k-points, 130 bands, k·p interpolation between the k-points): 65 s on 4 vCPUs (Intel Xeon).", "Together these used 4.1 vCPU-hours."]}}